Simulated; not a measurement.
{"formula": "CsKPH", "space_group": "P3m1", "property": "spin–orbit splittings at the band edges", "method": {"name": "r²SCAN with spin–orbit coupling", "program": "dft", "known_error": "In our tests on 11 semiconductors with no atom heavier than tellurium, r²SCAN's split-off energies were typically 5% under the measured ones (in Carrier and Wei, arXiv:cond-mat/0403409), while its gaps are usually too narrow, and its spin splittings have had only one test against measurement (Sakano et al., arXiv:1205.3005)."}, "notes": ["The bands, and so the gap, were made self-consistent with spin–orbit coupling, with no atom moved.", "The remaining notes are on the crystal's structure and ground state.", "The gap in r²SCAN+rVV10 is typically 20 to 30% too narrow, by our tests."], "structure": {"cell": {"a": 5.492, "c": 4.545}, "sites": [["Cs", "1a", 0, 0, 0], ["K", "1b", "1/3", "2/3", 0.4196], ["P", "1c", "2/3", "1/3", 0.586], ["H", "1c", "2/3", "1/3", 0.9037]], "relaxed_in": "r²SCAN+rVV10", "starting_structure": "a calculated one from the Alexandria database"}, "values": {"r²SCAN_gap_without_the_coupling_eV": 1.65, "r²SCAN_gap_with_the_coupling_eV": 1.64, "valence_top_at": "H", "conduction_bottom_at": "Γ", "valence_spin_splitting_meV": 22, "conduction_spin_splitting_meV": 0, "conduction_spin_splitting_coefficient_α_eV_Å": "under 0.05"}, "ground_state": {"method": "r²SCAN+rVV10", "program": "dft", "energy_above_hull_meV_per_atom": 40, "magnetic_order": "none"}, "notes_on_the_results": {"notes": ["Without the coupling, neither edge is a threefold level that lies clear of the other bands, so no split-off energy is given.", "Spins at the valence edge: the band's two branches lie 22 meV apart, with their spins along [0 0 1]. The edge is a valley away from the k-points at which time reversal makes them meet, so it has no linear coefficient. Of such points the band comes nearest to the edge at M, 110 meV lower, near which its branches part by 2αk, with α of 0.12 eV Å along [0 1 0] and next to nothing across it.", "Spins at the conduction edge: the band's two branches lie within 1 meV of each other. Near Γ they have no splitting that is linear in k, or one with a coefficient under 0.05 eV Å. The fit gives about 0.034, which is too small to be resolved here."]}, "run_times": {"this_property": ["r²SCAN single point, 2 runs (4 atoms): 5 s (5×5×5 k-mesh) and 10 s (384 k-points) on 4 vCPUs (Intel Xeon).", "r²SCAN single point with band energies, 2 runs (4 atoms, 5×5×5 k-mesh): 9 s (bands at 29 k-points) and 10 s (bands at 94 k-points) on 4 vCPUs (Intel Xeon).", "r²SCAN+SOC single point with band energies (4 atoms, 5×5×5 k-mesh, with a search for the band edges over many further k-points): 11 s on 16 vCPUs (Intel Xeon).", "Together these used 5.2 vCPU-minutes."]}}